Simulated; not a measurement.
{"formula": "BaLaF5", "space_group": "P4/mmm", "property": "band gap under pressure", "method": {"name": "r²SCAN, from cells of slightly less and more volume with the shape and atoms relaxed, at 0 K", "program": "dft", "known_error": "In our tests of r²SCAN on nine mostly stiff crystals without moments, the gap's dE/d ln V was on average 1.0 eV from the measured one and its dE/dP 7 meV per GPa, though a soft crystal's error per GPa can be many times that."}, "notes": ["The remaining notes are on the crystal's structure and ground state.", "The gap of a halide in r²SCAN is typically 25 to 35% too narrow, by our tests."], "structure": {"cell": {"a": 4.077, "c": 6.548}, "sites": [["Ba", "1a", 0, 0, 0], ["La", "1d", 0.5, 0.5, 0.5], ["F", "1c", 0.5, 0.5, 0], ["F", "4i", 0, 0.5, 0.3]], "relaxed_in": "r²SCAN", "starting_structure": "a calculated one from the Alexandria database"}, "values": {"gap_slope_with_pressure_meV_per_GPa": 36.9, "gap_slope_with_log_volume_eV": -3.07, "least_direct_gap_slope_with_log_volume_eV": -3.31, "hydrostatic_bulk_modulus_GPa": 83.3}, "ground_state": {"method": "r²SCAN", "program": "dft", "energy_above_hull_meV_per_atom": 29, "band_gap_eV": 6.22, "magnetic_order": "none"}, "notes_on_the_results": {"notes": ["With 2% less and more volume (steps of 0.02 in ln V), and the shape and atoms relaxed, the pressure changes by +1.75 and −1.58 GPa, which is a bulk modulus of 83.3 GPa. Each 1% of volume changes a by 0.24% and c by 0.53%.", "The r²SCAN gap changes by +62 meV when squeezed and by −61 meV when stretched, so dE/d ln V is −3.07 eV and dE/dP is 36.9 meV per GPa.", "The least direct gap changes by +67 meV when squeezed and by −65 meV when stretched, so its dE/d ln V is −3.31 eV and its dE/dP is 39.7 meV per GPa."]}, "run_times": {"this_property": ["r²SCAN relaxation in a fixed cell, 5 runs (7 atoms, 384 k-points): from 8 s (1 step) to 14 s (3 steps) on 4 vCPUs (AMD EPYC), summing to 55 s.", "r²SCAN single point with band energies, 3 runs (7 atoms, 96 k-points, bands at 42 k-points): 6 to 8 s each on 4 vCPUs (AMD EPYC), summing to 21 s.", "Together these used 5.1 vCPU-minutes."]}}